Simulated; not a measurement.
{"title": "an adsorbed ReF₄ taking F from the terrace, and leaving as ReF₅, on Re(0001) with 9 F on the cell's terrace", "sort": "a metal adatom's uptake of a ligand, and its desorption", "process": "chemical etching, by neutral molecules or atoms in a vacuum, with no ions, light or solvent", "equation": "*ReF₄ + *F → ReF₅(g)", "notation": "A star marks an atom or group that is bound to the metal, and (g) one molecule in the gas. The adatom is written with every ligand that touches it, whether or not that also touches the terrace.", "surface": "Re(0001), with one Re adatom as *ReF₄, and 9 further F on the terrace in each cell (8.6 per nm²). A learned potential relaxed 240 arrangements, and DFT 3 of the lowest that have just those ligands on the adatom, a further F near it and a whole terrace. The lowest that kept those ligands and the terrace in DFT began the search for paths. But the energies count from a form that r²SCAN+rVV10 puts about 0.15 eV lower. It came from a later check, which compared the minima that DFT had already met with any new ones that a learned potential proposed and DFT relaxed, with the further F at any distance. Another may be lower still.", "series": [{"series": "A metal's adatom takes a ligand from the terrace and desorbs (the element that it takes: F; the atoms of that element that it already has: 4; its other ligands, which are O atoms: 0; the atoms of that element on the cell's terrace: 9)", "what_changes": "the metal and its face", "here": "Re on Re(0001)"}, {"series": "A metal's adatom takes a ligand from the terrace and desorbs (the metal and its face: Re on Re(0001); the element that it takes: F; its other ligands, which are O atoms: 0; the atoms of that element on the cell's terrace: 9)", "what_changes": "the atoms of that element that it already has", "here": 4}, {"series": "A metal's adatom takes a ligand from the terrace and desorbs (the metal and its face: Re on Re(0001); the element that it takes: F; the atoms of that element that it already has: 4; its other ligands, which are O atoms: 0)", "what_changes": "the atoms of that element on the cell's terrace", "here": 9}], "method": {"slab": "The slab was cut from the bulk crystal, with 4 atomic layers. The lowest 2 are held at the bulk's places. For this record DFT relaxed all but the 32 held atoms of the slab's 78 (Re₆₅F₁₃), in a periodic cell of 11.01 by 11.01 Å at 120° (1.05 nm²) that is 22.5 Å high.", "dft": "Plane-wave PAW DFT, with a cutoff of 570 eV (around which the plane waves fade out), a 3×3 mesh of k-points centred on Γ, Gaussian smearing of 0.2 eV and a dipole correction. Each gas is one molecule in a box, at the same cutoff. Structures were converged on r²SCAN+rVV10's own forces, to 0.03 eV/Å unless a doubt says otherwise, by our optimiser, in which a learned potential only chooses the next point. Each energy is then a single point with a search for lower electronic states, magnetic ones included. The values in rev-vdW-DF2 and RPBE are such single points on r²SCAN+rVV10's structures, and not those methods' own minima or saddles. RPBE has no dispersion term, so can put a state that dispersion binds, as it does a large adsorbed molecule, far too high.", "search": "Paths were searched with the potential PET-MAD (PET-MAD-S 1.6, learned from r²SCAN without spin), with D3(BJ) added. From 8 choices of reacting atoms it relaxed 387 poses with the bonds half made, tried to climb from 38 of them to saddles, and drove the bonds from 40 other starts, and found 44 paths, repeats included. The choices were of these sorts: with F pulled along the terrace; with F pulled off the terrace. 5 of the lowest paths were then tried in DFT. The record gives the lowest, preferring those without side reactions. Each saddle has a negative curvature in DFT, and was followed down on both sides. A lower path, or another reaction altogether, may exist. Beside those counts, a second search from 60 new starts, with another learned potential, offered DFT two further paths. A further search with the first potential set a terrace's F down all around the group, and pulled it in from 8 places where it came to rest. DFT found no sound and clearly lower path from those. The path leaves out a move of over 1 Å on the terrace. So a learned potential tried 246 hops, turns and uptakes, in search of a whole route, with any minima that the terrace's symmetry or an exchange of like atoms relates taken as one. DFT sized 3 routes, by a few steps of relaxation at new minima, and across the proposed modes of new saddles.", "zero_point_terms": "They are harmonic, from the vibrations of 10 atoms at and around the reacting bonds, with all the others held.", "warnings": "The optimiser's points go through the program's interface for dynamics, which can warn of a trajectory's energy whenever the search jumps to an unrelated structure. A real change of electronic state at a given structure shows against its single point, and is then listed as a doubt."}, "known_errors": ["This sort of step hasn't been checked against measurements. In a related check of 14 measured bonds of H, O, Cl and I atoms to metals, r²SCAN+rVV10 overbound by a mean 12% (28% in the four with a halogen), where RPBE erred by 5%.", "In 25 such steps whose site and path were searched again, from other seeds and harder, the barrier moved by a mean 0.09 eV (16%). It fell by 0.1 to 0.2 eV in four, and rose by 0.1 to 0.5 eV in six. ", "Energies are electronic ones, extrapolated to no smearing, with no zero-point, thermal or entropy terms and no spin–orbit coupling. They hold for this slab and coverage, and the slab's size wasn't varied for this case.", "The adatom stands for one that a step edge, an ion or earlier etching has supplied, and the cost of making it isn't included. Real metals often etch through a thicker reacted layer, or as dimers and trimers, which weren't calculated."], "doubts": ["The leaving molecule has an open shell, for which semilocal DFT without spin–orbit coupling is less sure. That bears only on the energies to the gas."], "reacting_bonds": {"mechanism_searched": "The adatom binds one more F, which may also stay bound to the terrace. The path ends at the adsorbed ReF₅, if that has a minimum, and the desorption is then given only as an energy.", "bonds_to_form": ["Re65–F71"], "bonds_free_to_break_or_stay": ["Re61–F71", "Re57–F71"]}, "outcome": "One saddle was found on the path. The step's largest rise is from the surface before the step to the products apart. The barrier counts from before a move of 1.4 Å to the path's start, whose own saddle wasn't located. At the path's end the new ligand is on 1 terrace atom.", "values": [{"quantity": "barrier", "definition": "The energy of the saddle less that of the surface before the step. The path itself starts 0.10 eV above the latter, and no saddle between those two was converged.", "eV": {"r²SCAN+rVV10": 0.72, "rev-vdW-DF2": 0.54, "RPBE": 0.51}, "agreement": "The slab's 2 methods with dispersion span 0.18 eV, or 25% of r²SCAN+rVV10's value.", "zero_point_term_to_add_eV": {"r²SCAN+rVV10": -0.01}}, {"quantity": "reverse barrier", "definition": "The energy of the saddle less that of the path's end.", "eV": {"r²SCAN+rVV10": 0.54, "rev-vdW-DF2": 0.47, "RPBE": 0.46}, "agreement": "The slab's 2 methods with dispersion span 0.07 eV, or 13% of r²SCAN+rVV10's value.", "zero_point_term_to_add_eV": {"r²SCAN+rVV10": -0.03}}, {"quantity": "largest rise", "definition": "Each method's own largest rise from one state to a later one, between the reactants and the products, among the states that it calculated. In r²SCAN+rVV10 it's from the surface before the step to the products apart.", "eV": {"r²SCAN+rVV10": 3.28, "rev-vdW-DF2": 3.06, "RPBE": 1.54}, "agreement": "The slab's 2 methods with dispersion span 0.22 eV, or 7% of r²SCAN+rVV10's value.", "zero_point_term_to_add_eV": {"r²SCAN+rVV10": -0.02}}, {"quantity": "reaction energy", "definition": "The energy of the products apart less that of the surface before the step. It's negative where the step releases energy. The surface after is the lowest of 4 relaxed forms.", "eV": {"r²SCAN+rVV10": 3.28, "rev-vdW-DF2": 3.06, "RPBE": 1.54}, "agreement": "The slab's 2 methods with dispersion agree on the sign, and span 0.22 eV, or 7% of r²SCAN+rVV10's value. RPBE, without dispersion, has the same sign as r²SCAN+rVV10.", "zero_point_term_to_add_eV": {"r²SCAN+rVV10": -0.02}}, {"quantity": "reaction energy before anything leaves", "definition": "The energy of the path's end less that of the surface before the step. The path's end may not be the adsorbed product's lowest form.", "eV": {"r²SCAN+rVV10": 0.18, "rev-vdW-DF2": 0.07, "RPBE": 0.05}, "agreement": "The slab's 2 methods with dispersion agree on the sign, and span 0.11 eV, or 61% of r²SCAN+rVV10's value. RPBE, without dispersion, has the same sign as r²SCAN+rVV10.", "zero_point_term_to_add_eV": {"r²SCAN+rVV10": 0.01}}, {"quantity": "desorption energy of what leaves", "definition": "The energy of the products apart less that of the path's end. It includes the surface's relaxation afterwards, and no barrier to it was searched for. The path's end may not be the adsorbed product's lowest form.", "eV": {"r²SCAN+rVV10": 3.1, "rev-vdW-DF2": 2.98, "RPBE": 1.49}, "agreement": "The slab's 2 methods with dispersion agree on the sign, and span 0.12 eV, or 4% of r²SCAN+rVV10's value. RPBE, without dispersion, has the same sign as r²SCAN+rVV10.", "zero_point_term_to_add_eV": {"r²SCAN+rVV10": -0.03}}], "rate_constants": {"about": "log₁₀ of rates in s⁻¹ over one saddle at one site, by harmonic transition-state theory. Each takes its method's energies, and r²SCAN+rVV10's quantum vibrations of the atoms that the zero-point terms cover, with those under 50 cm⁻¹ raised to that. The spread is that of the methods with dispersion. It isn't the whole error, since tunnelling, other paths, anharmonic motion and the other atoms' entropy are left out. None is given where a barrier is too low for the theory, or from a molecule that the method binds by under 3kT. They haven't been checked against measurements, and aren't rates of growth or etching.", "tables": [{"of": "From the surface before the step over the saddle. The products lie above this saddle, so the whole step can be far slower.", "rates": [{"celsius": 25, "log10_per_second": {"r²SCAN+rVV10": 0.3, "rev-vdW-DF2": 3.4, "RPBE": 3.9}, "spread_in_decades": 3.1}, {"celsius": 250, "log10_per_second": {"r²SCAN+rVV10": 5.5, "rev-vdW-DF2": 7.2, "RPBE": 7.5}, "spread_in_decades": 1.7}, {"celsius": 600, "log10_per_second": {"r²SCAN+rVV10": 8.3, "rev-vdW-DF2": 9.3, "RPBE": 9.5}, "spread_in_decades": 1.0}]}, {"of": "Backwards from the path's end over the saddle.", "rates": [{"celsius": 25, "log10_per_second": {"r²SCAN+rVV10": 4.2, "rev-vdW-DF2": 5.4, "RPBE": 5.5}, "spread_in_decades": 1.2}, {"celsius": 250, "log10_per_second": {"r²SCAN+rVV10": 8.0, "rev-vdW-DF2": 8.7, "RPBE": 8.8}, "spread_in_decades": 0.7}, {"celsius": 600, "log10_per_second": {"r²SCAN+rVV10": 10.1, "rev-vdW-DF2": 10.5, "RPBE": 10.5}, "spread_in_decades": 0.4}]}]}, "notes": ["The path was built on another form of the surface, to which the potential relaxed it. In DFT that lies 0.08 eV below the prepared one.", "In the surface after the step the other adsorbed F atoms are in the lowest arrangement that was relaxed for this record, so the energies to the gas include their rearranging.", "A separate search found no form of the adsorbed product that lies more than 0.05 eV below the path's end in r²SCAN+rVV10."], "states": {"about": "All of these are r²SCAN+rVV10's, unless a key names another method. An atom's number is its place in the cell, and a bonded neighbour is any atom within about 1.3 times the sum of the covalent radii, which at a saddle can be a mere contact. Energies count from the surface before the step, with any arriving gas far away. An imaginary wavenumber is from DFT's curvature along a direction that the optimiser's model gave, so its size is a lower limit. Atoms' moments are Hirshfeld's. Where a molecule has no bound empty level, its LUMO is a state of its box. A d band's centre is taken from 10 eV below the Fermi level to 5 eV above. The dipole is the whole cell's, and is positive where its positive end is on top.", "in_order": [{"state": "the surface before the step", "is": "a minimum", "energy_eV": 0.0, "lengths_Å": {"Re65–F71": 3.86, "Re61–F71": 2.19, "Re57–F71": 2.16}, "bonded_neighbours_Å": {"Re57": "F71 2.16, F73 2.18, 9 Re at 2.61 to 2.91", "Re61": "F77 2.17, F71 2.19, 9 Re at 2.53 to 2.91", "Re65": "F68 1.86, F66 1.86, F69 1.99, F67 1.99, Re50 2.38, Re51 3.01, Re55 3.01", "F71": "Re57 2.16, Re61 2.19, Re62 2.26"}, "bader_charges_e": {"Re57": 0.39, "Re61": 0.4, "Re65": 1.79, "F71": -0.67}, "moments_muB": {"cell": 1.04, "Re57": 0.0, "Re61": 0.0, "Re65": 0.86, "F71": 0.0}, "work_function_eV": 6.03, "d_band_centres_from_the_fermi_level_eV": {"Re57": -1.01, "Re61": -0.9, "Re65": -0.97}, "dipole_e_Å": -0.43}, {"state": "the path's start", "is": "a minimum", "energy_eV": 0.1, "lengths_Å": {"Re65–F71": 4.13, "Re61–F71": 2.29, "Re57–F71": 2.16}, "other_bonds_since_the_reactants": "Re53–F74, Re54–F68, Re57–F74, Re60–F77, Re64–F77 and Re64–F78 formed, and Re49–F77, Re53–F70, Re54–F70, Re54–F74, Re59–F74 and Re60–F72 parted"}, {"state": "the saddle", "is": "a saddle", "energy_eV": 0.72, "lengths_Å": {"Re65–F71": 2.53, "Re61–F71": 2.94, "Re57–F71": 3.59}, "angles_deg": {"Re61–F71–Re65": 104, "Re57–F71–Re65": 148}, "imaginary_wavenumber_per_cm": 117, "bonded_neighbours_Å": {"Re57": "F73 2.18, F74 2.22, 9 Re at 2.63 to 2.86", "Re61": "F77 2.19, 9 Re at 2.58 to 2.89", "Re65": "F66 1.86, F67 1.95, F69 1.99, F68 2.02, Re50 2.44, Re55 2.80, Re51 2.95", "F71": "Re62 2.05"}, "bader_charges_e": {"Re57": 0.32, "Re61": 0.26, "Re65": 1.78, "F71": -0.67}, "moments_muB": {"cell": 0.9, "Re57": -0.01, "Re61": 0.01, "Re65": 0.82, "F71": 0.01}, "work_function_eV": 6.29, "dipole_e_Å": -0.59, "other_bonds_since_the_reactants": "Re53–F74, Re54–F68, Re57–F74, Re60–F77, Re64–F77 and Re64–F78 formed, and Re49–F77, Re53–F70, Re54–F70, Re54–F74, Re59–F74 and Re60–F72 parted"}, {"state": "the path's end", "is": "a minimum", "energy_eV": 0.18, "lengths_Å": {"Re65–F71": 1.98, "Re61–F71": 3.07, "Re57–F71": 4.56}, "bonded_neighbours_Å": {"Re57": "F73 2.17, F74 2.21, 9 Re at 2.66 to 2.88", "Re61": "F77 2.18, 9 Re at 2.58 to 2.86", "Re65": "F66 1.88, F67 1.97, F71 1.98, F69 2.00, F68 2.00, Re50 2.54, Re55 2.56, Re51 3.01, Re54 3.16", "F71": "Re65 1.98, Re50 2.21"}, "bader_charges_e": {"Re57": 0.3, "Re61": 0.24, "Re65": 1.94, "F71": -0.64}, "moments_muB": {"cell": 1.18, "Re57": 0.0, "Re61": 0.0, "Re65": 0.88, "F71": 0.05}, "work_function_eV": 6.55, "dipole_e_Å": -0.73, "other_bonds_since_the_reactants": "Re50–F71, Re53–F74, Re54–F68, Re57–F74, Re60–F77, Re64–F77 and Re64–F78 formed, and Re49–F77, Re53–F70, Re54–F70, Re54–F74, Re59–F74, Re60–F72 and Re62–F71 parted"}, {"state": "the surface after the step", "is": "a minimum", "bonded_neighbours_Å": {"Re57": "F77 2.23, 9 Re at 2.59 to 2.88", "Re61": "F70 2.19, F76 2.20, 9 Re at 2.63 to 2.88"}, "bader_charges_e": {"Re57": 0.19, "Re61": 0.3}, "work_function_eV": 5.05, "dipole_e_Å": 0.16}, {"state": "the leaving gas", "is": "a molecule of ReF₅", "lengths_Å": {"Re65–F71": 1.9}, "bonded_neighbours_Å": {"Re65": "F66 1.81, F69 1.81, F68 1.81, F67 1.90, F71 1.90", "F71": "Re65 1.90"}, "bader_charges_e": {"Re65": 2.84, "F71": -0.62}, "moments_muB": {"molecule": 2.0, "Re65": 1.47, "F67": 0.18, "F71": 0.18}, "homo_lumo_gap_eV": {"r²SCAN+rVV10": 1.9}}]}, "structures": {"about": "Positions in Å of the reacting groups and the atoms that hold them, with the vacuum along +z. The minima and saddles are r²SCAN+rVV10's. The slab is periodic in its plane, so two bonded atoms may be printed a cell apart.", "the path's start": "Re50 -0.01 3.12 12.60; Re51 -1.34 5.53 12.65; Re54 2.76 3.18 12.64; Re55 1.41 5.65 12.59; Re57 -4.13 0.79 12.82; Re61 -1.34 0.86 12.57; Re62 -2.68 3.15 12.60; Re65 0.56 4.06 14.74; F66 -0.14 2.77 15.87; F67 1.47 5.82 14.71; F68 2.36 3.27 14.92; F69 -1.07 5.18 14.94; F71 -2.72 1.61 14.24", "the saddle": "Re50 -0.01 3.13 12.54; Re51 -1.32 5.57 12.70; Re54 2.74 3.19 12.64; Re55 1.41 5.64 12.58; Re57 -4.09 0.84 12.69; Re61 -1.35 0.84 12.56; Re62 -2.67 3.09 12.72; Re65 0.33 4.19 14.71; F66 0.04 3.28 16.31; F67 1.44 5.79 14.74; F68 2.16 3.34 14.81; F69 -1.23 5.40 14.89; F71 -1.85 2.91 14.59", "the path's end": "Re50 -0.10 3.06 12.62; Re51 -1.33 5.54 12.69; Re54 2.71 3.20 12.63; Re55 1.43 5.68 12.63; Re57 -4.08 0.84 12.70; Re61 -1.37 0.81 12.54; Re62 -2.73 3.15 12.57; Re65 0.61 4.38 14.68; F66 0.68 4.31 16.56; F67 1.55 6.11 14.78; F68 2.34 3.39 14.80; F69 -1.11 5.39 14.86; F71 -0.48 2.72 14.77"}, "run_times": ["search for an adatom's site with the learned potential PET-MAD and D3(BJ), 2 runs (78 atoms): 810 to 1,109 s each on 16 vCPUs (AMD EPYC).", "r²SCAN+rVV10 relaxation, with the learned potential PET-MAD choosing the steps, 7 runs (72 to 78 atoms): 291 to 2,362 s each on 16 vCPUs (AMD EPYC, AMD EPYC 9755, Intel Xeon).", "r²SCAN+rVV10 single point, with a search for lower electronic states, 7 runs (72 to 78 atoms): 643 to 1,930 s each on 16 vCPUs (AMD EPYC, AMD EPYC 9755, Intel Xeon).", "r²SCAN+rVV10 relaxation, with the learned potential PET-MAD choosing the steps, 11 runs (78 atoms): 385 to 2,013 s each on 32 vCPUs (AMD EPYC, AMD EPYC 9755, Intel Xeon, Intel Xeon 6975P-C).", "r²SCAN+rVV10 single point, with a search for lower electronic states, 12 runs (78 atoms): 295 to 1,439 s each on 32 vCPUs (AMD EPYC, AMD EPYC 9755, Intel Xeon).", "r²SCAN+rVV10 relaxations of a molecule in the DFT code, from several shapes and spins (6 atoms): 1,442 s on 8 vCPUs (Intel Xeon).", "starts for a second search with the learned potential PET-MAD and D3(BJ), 2 runs (78 atoms): 634 to 662 s each on 8 vCPUs (AMD EPYC).", "searches for saddles and their ends with a learned potential, and not DFT, 7 runs (78 atoms): 30 to 138 s each on one shared H100.", "single points on a second search's paths with the learned potential PET-MAD and D3(BJ), 2 runs (78 atoms): 148 to 171 s each on 4 vCPUs (AMD EPYC).", "search for the step's paths with the learned potential PET-MAD and D3(BJ), 2 runs (78 atoms): 1,696 to 2,871 s each on 16 vCPUs (AMD EPYC).", "r²SCAN+rVV10 search for saddles and their ends in the DFT code, with the learned potential PET-MAD choosing the steps, 2 runs (78 atoms): 3,189 to 20,779 s each on 32 vCPUs (AMD EPYC 9755, Intel Xeon).", "relaxations with the learned potential PET-MAD and D3(BJ) (72 atoms): 492 s on 8 vCPUs (AMD EPYC).", "r²SCAN+rVV10 relaxation of a molecule in the DFT code, with the learned potential PET-MAD choosing the steps, 2 runs (6 atoms): 65 to 73 s each on 8 vCPUs (AMD EPYC).", "r²SCAN+rVV10 single point of a molecule in the DFT code, with a search for lower electronic states, 2 runs (6 atoms): 30 to 42 s each on 8 vCPUs (AMD EPYC).", "rev-vdW-DF2 single point of a molecule in the DFT code, with a search for lower electronic states (6 atoms): 52 s on 8 vCPUs (AMD EPYC).", "RPBE single point of a molecule in the DFT code, with a search for lower electronic states (6 atoms): 28 s on 8 vCPUs (AMD EPYC).", "rev-vdW-DF2 single point, with a search for lower electronic states, 2 runs (78 atoms): 383 to 397 s each on 32 vCPUs (AMD EPYC 9755).", "RPBE single point, with a search for lower electronic states, 2 runs (78 atoms): 330 to 346 s each on 32 vCPUs (AMD EPYC 9755).", "rev-vdW-DF2 single points on 3 structures in the DFT code, with a search for lower electronic states (78 atoms): 982 s on 32 vCPUs (AMD EPYC 9755).", "RPBE single points on 3 structures in the DFT code, with a search for lower electronic states (78 atoms): 895 s on 32 vCPUs (AMD EPYC 9755).", "r²SCAN+rVV10 force constants by finite differences in the DFT code (72 atoms): 1,608 s on 16 vCPUs (AMD EPYC 9755).", "r²SCAN+rVV10 force constants by finite differences in the DFT code, 3 runs (78 atoms): 2,783 to 3,704 s each on 32 vCPUs (AMD EPYC, Intel Xeon 6975P-C).", "r²SCAN+rVV10 force constants by finite differences in the DFT code (6 atoms): 436 s on 8 vCPUs (AMD EPYC).", "search for paths from an adatom's other sides with the learned potential PET-MAD and D3(BJ) (78 atoms): 1,277 s on 16 vCPUs (AMD EPYC).", "relaxations with a learned potential, and not DFT (78 atoms): 1 s on one shared H100.", "r²SCAN+rVV10 rough relaxation of a proposed saddle across its mode in the DFT code, with the learned potential PET-MAD choosing the steps, 6 runs (78 atoms): 332 to 903 s each on 32 vCPUs (AMD EPYC, AMD EPYC 9755).", "r²SCAN+rVV10 rough relaxation of a proposed minimum in the DFT code, with the learned potential PET-MAD choosing the steps, 4 runs (78 atoms): 305 to 533 s each on 32 vCPUs (AMD EPYC)."]}